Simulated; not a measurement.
{"formula": "CaAgSn2Se4", "space_group": "P2/m", "property": "plasma frequency and Fermi velocity", "method": {"name": "r²SCAN+rVV10", "program": "The DFT code and BoltzTraP2 26.3.1", "known_error": "In our tests on 28 metals, its plasma frequencies missed the measured ones by 13% in the median and were mostly too high, most of all in the magnets Fe and FeSn, at 1.7 and 2.6 times the measured."}, "notes": ["BoltzTraP2 interpolated the bands from 288 irreducible k-points. The sums over the Fermi surface are at 300 K, without spin–orbit coupling. The plasma frequency is Drude's, unscreened. All electrons are taken to have one mean free path λ, which isn't calculated. Correlations that make electrons heavier are left out."], "values": {"plasma_frequency_eV": 2.69, "rms_fermi_velocity_1e5_m_per_s": 5.5, "resistivity_times_mean_free_path_1e-16_ohm_m2": 40.1, "lowest_plasma_frequency_eV": 2.42, "highest_plasma_frequency_eV": 2.92, "resistivity_times_mean_free_path_along_best_axis_1e-16_ohm_m2": 37.7, "resistivity_times_mean_free_path_along_worst_axis_1e-16_ohm_m2": 45.9}, "structure": {"cell": {"a": 7.087, "b": 4.096, "c": 7.235, "beta": 109.28}, "sites": [["Ag", "1a", 0, 0, 0], ["Ca", "1e", 0.5, 0.5, 0], ["Sn", "1f", 0, 0.5, 0.5], ["Sn", "1g", 0.5, 0, 0.5], ["Se", "2m", 0.2541, 0, 0.7539], ["Se", "2n", 0.2489, 0.5, 0.2468]], "relaxed_in": "r²SCAN+rVV10", "starting_structure": "a calculated one from the Alexandria database"}, "ground_state": {"method": "r²SCAN+rVV10", "program": "dft", "energy_above_hull_meV_per_atom": 72, "magnetic_order": "none"}, "notes_on_the_results": {"notes": ["The plasma frequency is 2.92 eV at 16° from c, 2.72 along b and 2.42 at 16° from the normal to the bc plane, with a root mean square of 2.69. On their own k-mesh, these sums have 0.23 states per eV and atom at the Fermi level.", "The resistivity times λ is 37.7 × 10⁻¹⁶ Ω m² at 19° from c, 37.9 along b and 45.9 at 19° from the normal to the bc plane, with a harmonic mean of 40.1."]}, "run_times": {"this_property": ["r²SCAN+rVV10 single point with band energies, 3 runs (8 atoms, 240 k-points): from 10 s (bands at 113 k-points) to 17 s (bands at 288 k-points) on 16 vCPUs, summing to 41 s.", "BoltzTraP2, band interpolation and Boltzmann transport, 2 runs (8 atoms, 2 bands): 3 s (113 irreducible k-points) and 3 s (288 irreducible k-points) on 4 vCPUs (AMD EPYC).", "Together these used 11 vCPU-minutes."]}}